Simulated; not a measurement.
{"formula": "CaZrGeO5", "space_group": "P-1", "property": "point defect", "of": {"defect": "N on O's site", "site": ["O", "2i", 0.3112, 0.891, 0.6251]}, "method": {"name": "r²SCAN supercell at one k-point, searched from several starting structures in PBEsol, corrected for its size, and set against HSE06's band edges", "program": "VASP 6.6.1, with our DFT code for the band edges and the permittivity, and pydefect 0.10.1 for the correction", "known_error": "Twenty-four acceptors' levels were 0.26 eV from measured ones on average, and mostly too deep; formation energies were 0.5 eV off for Schottky and Frenkel pairs, nearly all in halides, and a like calculation of neutral oxygen vacancies was 0.8 eV off."}, "notes": ["The remaining notes are on the crystal's structure and ground state.", "The gap in r²SCAN is typically 20 to 30% too narrow, by our tests."], "caution": "Some of these results are doubtful; see the notes after them.", "structure": {"cell": {"a": 5.579, "b": 5.79, "c": 7.469, "alpha": 104.42, "beta": 101.78, "gamma": 107.29}, "sites": [["Ca", "2i", 0.3462, 0.6811, 0.2052], ["Zr", "1a", 0, 0, 0], ["Zr", "1b", 0, 0, 0.5], ["Ge", "2i", 0.3148, 0.6747, 0.7508], ["O", "2i", 0.0734, 0.6627, 0.8728], ["O", "2i", 0.1028, 0.9303, 0.2509], ["O", "2i", 0.2829, 0.3748, 0.6045], ["O", "2i", 0.3112, 0.891, 0.6251], ["O", "2i", 0.3975, 0.2459, 0.0567]], "relaxed_in": "r²SCAN", "starting_structure": "a calculated one from the Materials Project"}, "values": {"host_band_gap_eV": 5.67, "stable_charges": [3, 2, 1, 0, -1], "further_charges_may_be_stable": true, "transition_levels": [{"charges": "+3/+2", "above_valence_band_eV": 1.59, "below_conduction_band_eV": 4.08}, {"charges": "+2/+1", "above_valence_band_eV": 1.94, "below_conduction_band_eV": 3.73}, {"charges": "+1/0", "above_valence_band_eV": 1.94, "below_conduction_band_eV": 3.73}, {"charges": "0/-1", "above_valence_band_eV": 2.31, "below_conduction_band_eV": 3.35}], "formation_energy_with_fermi_level_at_valence_band_top_eV": {"+3": -2.4, "+2": -0.81, "+1": 1.12, "0": 3.06, "-1": 5.38}, "formation_energy_with_fermi_level_in_mid_gap_eV": 2.54, "growth_for_these_energies": {"favours_the_defect": "most", "chemical_potentials_from_elements_at_0_K_eV": {"N": -1.03, "O": -2.87}, "in_equilibrium_with": ["the phases into which the crystal would decompose, in its place", "elemental Ge", "N₂ gas at 1000 K and 1 bar", "solid CaGeO₃ from the Materials Project", "solid Ca₂GeO₄ from the Materials Project"]}, "unpaired_electrons": {"+3": 2, "+2": 1, "+1": 0, "0": 1, "-1": 0}, "capture_of_a_carrier": {"charge_before": 0, "captures": "electron", "zero_phonon_line_eV": 3.35, "relaxation_energy_eV": 1.52, "mean_phonon_energy_meV": 52, "huang_rhys_factor": 29.4, "classical_barrier_to_nonradiative_capture_eV": 0.55, "emission_peak_if_radiative_eV": 1.83, "emission_width_at_300_K_eV": 0.76}}, "ground_state": {"method": "r²SCAN", "program": "our DFT code", "energy_above_hull_meV_per_atom": 10, "magnetic_order": "none"}, "notes_on_the_results": {"notes": ["Charges from +3 to −1 were calculated, in a supercell of 80 atoms whose images lie 10.5 Å apart. There, at one mean-value k-point, away from Γ, VASP relaxed 19 defect structures with PBEsol, and then, with r²SCAN, the best at each charge that the defect held. A relaxation stops, often at its first step in the second functional, once it is predicted to gain under 4 meV more in the first or 8 meV in the second, and that gain is counted. One that runs out of steps may have up to 50 meV left. The size correction (after Kumagai and Oba) uses a static permittivity of 13 to 20 by axis. Of three sites it is on the one that is lowest at a charge of −1, by 0.09 and 0.28 eV in PBEsol. Its other charges were started only there, and on another site its levels may differ. Of the five sites that O has, only three were calculated.", "Aligned by the mean electrostatic potential, HSE06's valence-band top lies 0.77 eV below r²SCAN's, and its conduction-band bottom 0.36 eV above r²SCAN's, whose gap is 4.54 eV with the supercell's settings. Unless it is said below, a deep level stays put while those edges move, so its depth changes by that edge's shift.", "At a charge of −1, it has 1 Ge at 1.76 Å, 1 Zr at 2.07 Å and 2 Ca at 2.47 Å, where O had 1 Ge at 1.74 Å, 1 Zr at 2.14 Å and 1 Ca at 2.46 Å. At a charge of 0, with one unpaired electron and 77% of the atoms' spin on one N, it has 1 Ge at 1.81 Å, 1 Zr at 2.19 Å and 1 Ca at 2.44 Å, where O had 1 Ge at 1.74 Å, 1 Zr at 2.14 Å and 1 Ca at 2.46 Å. At a charge of +1, it has 1 O at 1.49 Å, 1 Ge at 1.85 Å, 1 Zr at 2.17 Å and 1 Ca at 2.44 Å, where O had 1 Ge at 1.74 Å, 1 Zr at 2.14 Å and 1 Ca at 2.46 Å, and lies 0.6 Å off the site, and one O atom has moved 1.1 Å towards the defect's site. At a charge of +2, with one unpaired electron and 92% of the atoms' spin on one N and one O, it has 1 O at 1.34 Å, 1 Ge at 1.92 Å and 1 Zr at 2.27 Å, where O had 1 Ge at 1.74 Å, 1 Zr at 2.14 Å and 1 Ca at 2.46 Å (of which 1 Ca is now 2.71 Å away), and lies 0.6 Å off the site, and one O atom has moved 1.2 Å towards the defect's site. At a charge of +3, with two unpaired electrons and 67% of the atoms' spin on one N, it has 1 O at 1.29 Å and 1 Ca at 2.66 Å, where O had 1 Ge at 1.74 Å, 1 Zr at 2.14 Å and 1 Ca at 2.46 Å (of which 1 Zr is now 3.45 Å away and 1 Ge is now 2.31 Å away), and lies 1.4 Å off the site, and one O atom has moved 1.9 Å towards the defect's site.", "These energies put the crystal 10 meV per atom above its competing phases of other formulas, which is within the functional's error, so it is taken as level with them, which narrows the chemical potentials' range or fixes them.", "At a charge of 0 the defect can capture an electron from the conduction-band bottom, which frees 3.35 eV. The atoms then move, by 4.8 amu^½ Å in mass-weighted distance, and give 1.52 eV to phonons, so the emission peaks at 1.83 eV. Of that relaxation, 0.43 eV is the correction for the cell's size, mostly for the ions' polarisation beyond it. The motion and its forces are only those within the cell. By the forces that set off that motion, the phonons' mean energy is 52 meV, and so the Huang–Rhys factor is 29. That makes the band 0.66 eV wide at half its height in the cold, and 0.76 eV at 300 K. The two states' parabolas cross 0.55 eV up, which is the classical barrier to capture without light. Any error in HSE06's gap passes into these energies. Stiff modes rule the phonons' mean energy, so the Huang–Rhys factor is a lower bound. The electron is taken from its band's edge, though by this method it first traps itself in this crystal, by 0.39 eV, which would lower the zero-phonon line by as much. In our tests in GaN, this method's emission peaks were 0.15 to 0.9 eV too low.", "At a charge of +3 and +1 at least one starting structure didn't settle, or rearranged the whole cell, and is left out.", "N₂ and O₂ are taken as no richer than at 1000 K and 1 bar, and all else is at 0 K. With the Fermi level less than 0.80 eV above the valence-band top, or less than 0.29 eV below the conduction-band bottom, its energy is below zero, so it would form until it had pushed the Fermi level back.", "The charge +1 is stable by only 0.01 eV, which is within this method's error, so it may not be stable at all. No charge more positive than +3 was calculated, though it may reach one, so a level may be missing, and the formation energy too high. Each charge's spin was chosen at a k-point that splits degenerate levels, and in PBEsol unless another came close there, so a higher one may be the true one. Only the nearest neighbours are listed, so longer bonds may be left out. HSE06 often makes so wide a gap too narrow, by a few tenths of an eV or, in the widest, by over 2 eV, so levels may lie further from one edge or both than is given, and one just inside the true gap may be missed. The edges' error also passes into the formation energies of charged states, and of those with a shallow or localised carrier."]}, "run_times": {"this_property": ["Our DFT code, r²SCAN single point (16 atoms, 48 k-points): 13 s on 4 vCPUs (AMD EPYC).", "Our DFT code, HSE06 single point with band energies (16 atoms, 36 k-points, bands at 2 k-points): 76 s on 16 vCPUs (AMD EPYC).", "Our DFT code, r²SCAN single point with band energies (16 atoms, 120 k-points, bands at 4 k-points): 9 s on 16 vCPUs (AMD EPYC).", "Our DFT code, r²SCAN DFPT Γ-point phonons, permittivity and Born charges with their ground state (16 atoms, 48 k-points, further k-points of its own for the field's response): 41 s on 16 vCPUs (AMD EPYC).", "pydefect, finite-size charge corrections, 22 runs: 2 to 4 s each on 4 vCPUs (AMD EPYC), summing to 51 s.", "Its runs, timed or not, include those on the perfect crystal, and any on an element, but not those behind its hull of competing phases."]}}